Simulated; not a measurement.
{"material": "amorphous SiO₂/largely crystalline HfO₂ with an oxide layer of 50% Bi and 50% Rb", "family": "dipole layers between amorphous silica and largely crystalline hafnia", "design": {"dopant": "Rb", "codopant": "Bi", "share": 50}, "added_cations_1e14_per_cm2": {"Bi": 3.63, "Rb": 3.63}, "method": "Learned potentials made this structure. NEP89 quenched the two films, and PET-MAD relaxed them, and then, with every mass set to 25 u, melted the middle of the stack at 5000 K, held it at 3200 K for 4.5 ps, cooled it to 1400 K in 9 ps and then to 100 K, and relaxed it. r²SCAN at 500 eV (PAW, Γ point, dipole correction) then relaxed it for up to 12 steps, towards 0.12 eV/Å. Atoms tagged 0 stayed where the potentials put them, and those tagged 2 moved as one body. The undoped stacks' and crystalline oxides' values were calculated beforehand in the DFT code, with the same PAW files. A threshold shift is the vacuum step of a blank, which is the same stack with a layer of HfO₂, less this stack's.", "check_against_measurements": "This method missed its check: for six elements, differences between mean shifts were 0.32 V off, where 0.25 was allowed and predicting no change gives 0.44. That supports a large change's direction, and not its size. The other quantities are unchecked. No measured shift was compared for Bi. No measured shift was compared for Rb.", "limits": "There is no silicon channel, gate metal or fixed charge, and the layer was put at the interface by hand. The potentials have no explicit long-range electrostatics. PET-MAD's energies favour large dipoles more than r²SCAN's do, so it probably exaggerates differences between layers. The slab's free faces can set its gap. The melt's height is fixed by an assumed volume for each oxide, which the added thickness mostly repeats.", "note": "This is one small glass. Its step scatters from glass to glass by 0.6 to 1.2 V, depending on the layer, so only the mean of many is a prediction. A state's shares are as the DFT code divides it among the atoms, and another division would give other shares.", "zero_of_the_shifts": "The blank only adds HfO₂ to HfO₂, which should shift nothing, yet its vacuum step lies 0.26 ± 0.05 V from that of the stack with no layer, for an unknown cause. So the zero of these shifts is unsure by about that much, and those from the blank were mostly more negative than the measured ones.", "threshold_shift_of_all_cells_V": {"mean": -1.422, "standard_error": 0.084, "cells": 125, "mean_from_the_stack_with_no_layer": -1.171}, "r2SCAN": {"vacuum_step_hafnia_less_silica_eV": 0.428, "slab_gap_eV": 3.203, "highest_filled_state_shares": {"Si": 0.02, "O": 0.78, "Hf": 0.01, "Bi": 0.18, "Rb": 0.01}, "lowest_empty_state_shares": {"Si": 0.01, "O": 0.44, "Hf": 0.03, "Bi": 0.52, "Rb": 0.01}, "threshold_shift_V": -1.907, "largest_force_left_eV_per_angstrom": 0.059, "dopants": {"Bi": {"effective_coordination_number": 3.31, "oxygen_bond_angstrom": 2.16, "share_of_its_oxygens_on_Si": 0.27, "share_of_its_oxygens_on_Hf": 0.55}, "Rb": {"effective_coordination_number": 5.3, "oxygen_bond_angstrom": 2.901, "share_of_its_oxygens_on_Si": 0.6, "share_of_its_oxygens_on_Hf": 0.3}}, "Si_O_Si_bridges": 46, "oxygens_on_one_Si": 4, "O_O_bonds": 0}, "structure_from_the_learned_potentials": {"cell_angstrom": [10.5, 10.5, 30.0], "elements": "Si O Si O O O O O O Si O O Si O O O Si O O O Si O O O Si O O O O O Si O Si Si Si Si Si Si O O O O O Si Si O O O Si O O Si O Si Si O O Si O Si O O O O Si O O O O O Si O O Hf O O O O O O O O Hf Hf O Hf O O Hf O O O O O O O O O Hf Hf Hf Hf Hf Hf Hf O Hf O O O O O Hf Hf Hf Hf O O O Hf O O O Hf O O O Hf O O O O O Hf Hf O O O O Hf O Hf O O Bi Bi Rb Bi O O O Bi Rb O O O Rb O Rb O", "tags": "0010100110000100011111110000010100001110001101101101011001100100011011102112212211121121212121122212121112211112112122112222112222121221121212211111111111111111", "positions_angstrom": [[4.132, 8.754, 6.143], [2.688, 8.373, 5.441], [10.061, 9.422, 12.372], [7.721, 10.191, 6.504], [7.023, 6.499, 12.321], [3.812, 10.216, 6.75], [1.936, 1.716, 6.261], [4.025, 2.937, 10.377], [4.557, 6.335, 12.72], [5.612, 3.394, 6.855], [0.353, 2.418, 8.351], [10.269, 0.332, 6.857], [8.254, 7.881, 8.678], [9.394, 2.745, 10.56], [8.756, 3.938, 8.113], [3.432, 5.638, 8.561], [9.342, 2.672, 8.944], [2.076, 1.591, 11.205], [4.402, 9.17, 12.862], [6.576, 2.648, 10.734], [3.846, 7.694, 13.313], [5.578, 5.068, 10.603], [8.093, 2.324, 12.823], [1.409, 6.456, 10.312], [0.407, 1.832, 6.813], [3.043, 1.366, 8.53], [9.001, 9.326, 8.661], [4.945, 4.82, 6.431], [0.233, 7.231, 5.762], [0.571, 8.811, 11.204], [9.237, 6.753, 6.201], [3.121, 8.059, 10.188], [8.638, 3.799, 6.486], [2.546, 6.866, 9.186], [3.883, 5.871, 7.006], [1.753, 7.31, 6.288], [1.823, 7.819, 11.202], [6.553, 2.474, 12.338], [4.34, 0.281, 10.66], [9.83, 2.774, 5.985], [2.514, 5.866, 6.111], [5.71, 3.415, 8.459], [0.137, 2.266, 12.867], [1.786, 2.513, 12.615], [7.04, 8.724, 6.285], [6.006, 3.953, 12.919], [0.254, 9.55, 13.763], [8.46, 1.379, 8.466], [5.442, 3.563, 10.003], [9.387, 0.26, 11.672], [4.424, 7.41, 7.031], [7.498, 7.916, 11.618], [5.634, 8.903, 5.48], [5.771, 5.445, 12.173], [9.407, 1.837, 11.952], [9.16, 6.843, 7.824], [8.917, 5.226, 5.773], [3.315, 1.491, 10.16], [7.981, 7.373, 10.162], [3.354, 1.25, 6.962], [6.888, 8.104, 7.806], [8.792, 8.354, 12.463], [7.098, 3.296, 6.189], [4.581, 2.198, 6.45], [8.854, 0.055, 7.616], [1.956, 4.071, 12.536], [5.794, 1.051, 12.688], [1.863, 7.658, 7.908], [3.772, 7.496, 14.876], [2.32, 7.556, 12.707], [5.23, 10.184, 11.886], [8.114, 7.74, 5.538], [9.185, 1.563, 24.505], [6.86, 1.745, 19.1], [8.083, 5.048, 20.912], [6.376, 1.56, 24.555], [9.186, 5.065, 24.502], [5.355, 5.079, 20.793], [1.446, 3.312, 22.743], [3.942, 8.561, 24.506], [2.474, 10.343, 19.041], [2.834, 5.05, 20.923], [1.48, 8.469, 19.13], [10.48, 10.31, 24.132], [8.124, 3.418, 18.901], [4.225, 3.306, 20.415], [3.936, 1.568, 24.501], [5.342, 8.546, 20.739], [7.814, 1.562, 23.032], [2.892, 3.461, 18.868], [3.977, 6.811, 22.546], [0.362, 3.509, 18.817], [9.192, 8.563, 24.505], [2.507, 1.819, 13.909], [0.1, 5.064, 20.805], [3.933, 5.065, 24.506], [6.375, 5.061, 24.556], [3.971, 3.318, 22.546], [6.772, 5.124, 19.361], [5.23, 6.812, 24.132], [6.72, 8.523, 19.181], [2.565, 5.063, 23.03], [9.489, 3.29, 20.405], [9.452, 6.821, 20.434], [4.214, 6.834, 20.448], [6.696, 3.312, 22.742], [10.483, 6.812, 24.127], [0.31, 6.702, 18.846], [2.83, 1.672, 20.831], [8.106, 1.674, 20.882], [7.288, 8.699, 17.075], [9.222, 3.311, 22.548], [1.527, 5.112, 19.379], [1.655, 1.778, 18.946], [7.813, 5.062, 23.031], [4.093, 10.245, 20.337], [9.225, 10.31, 22.548], [1.127, 5.062, 24.553], [3.84, 10.388, 15.824], [9.343, 10.228, 20.369], [1.126, 1.561, 24.559], [6.382, 8.563, 24.557], [6.7, 10.311, 22.74], [5.226, 3.312, 24.13], [8.07, 6.768, 18.944], [0.096, 8.562, 20.695], [6.701, 6.813, 22.745], [5.233, 10.31, 24.13], [1.45, 10.312, 22.743], [3.976, 10.309, 22.549], [2.813, 8.521, 20.839], [9.226, 6.813, 22.545], [2.821, 6.764, 18.943], [2.569, 8.563, 23.032], [2.562, 1.562, 23.032], [1.545, 1.683, 16.967], [5.305, 1.478, 20.378], [1.452, 6.814, 22.738], [0.032, 1.406, 20.159], [10.476, 3.311, 24.132], [10.208, 9.577, 18.48], [7.818, 8.562, 23.033], [1.133, 8.56, 24.555], [6.746, 1.542, 17.08], [1.787, 0.298, 15.296], [9.531, 8.69, 16.712], [4.277, 2.701, 16.3], [6.877, 10.407, 15.846], [8.985, 0.029, 15.885], [8.053, 8.507, 20.861], [1.792, 8.549, 17.029], [3.909, 8.546, 16.814], [1.852, 5.526, 14.759], [6.466, 9.172, 11.443], [5.569, 6.75, 18.858], [5.154, 9.83, 18.616], [9.941, 5.252, 11.68], [7.75, 10.378, 19.136], [9.441, 2.703, 16.39], [5.61, 3.488, 18.831]]}, "structure_after_r2SCAN": {"cell_angstrom": [10.5, 10.5, 30.0], "elements": "Si O Si O O O O O O Si O O Si O O O Si O O O Si O O O Si O O O O O Si O Si Si Si Si Si Si O O O O O Si Si O O O Si O O Si O Si Si O O Si O Si O O O O Si O O O O O Si O O Hf O O O O O O O O Hf Hf O Hf O O Hf O O O O O O O O O Hf Hf Hf Hf Hf Hf Hf O Hf O O O O O Hf Hf Hf Hf O O O Hf O O O Hf O O O Hf O O O O O Hf Hf O O O O Hf O Hf O O Bi Bi Rb Bi O O O Bi Rb O O O Rb O Rb O", "tags": "0010100110000100011111110000010100001110001101101101011001100100011011102112212211121121212121122212121112211112112122112222112222121221121212211111111111111111", "positions_angstrom": [[4.132, 8.754, 6.143], [2.688, 8.373, 5.441], [10.07, 9.41, 12.457], [7.721, 10.191, 6.504], [6.985, 6.532, 12.308], [3.812, 10.216, 6.75], [1.936, 1.716, 6.261], [4.061, 2.912, 10.393], [4.528, 6.279, 12.753], [5.612, 3.394, 6.855], [0.353, 2.418, 8.351], [10.269, 0.332, 6.857], [8.254, 7.881, 8.678], [9.41, 2.722, 10.556], [8.756, 3.938, 8.113], [3.432, 5.638, 8.561], [9.342, 2.672, 8.944], [2.038, 1.623, 11.114], [4.413, 9.135, 12.797], [6.625, 2.684, 10.709], [3.838, 7.682, 13.311], [5.575, 5.078, 10.59], [8.118, 2.347, 12.813], [1.356, 6.514, 10.268], [0.407, 1.832, 6.813], [3.043, 1.366, 8.53], [9.001, 9.326, 8.661], [4.945, 4.82, 6.431], [0.233, 7.231, 5.762], [0.608, 8.856, 11.281], [9.237, 6.753, 6.201], [3.136, 8.04, 10.19], [8.638, 3.799, 6.486], [2.546, 6.866, 9.186], [3.883, 5.871, 7.006], [1.753, 7.31, 6.288], [1.823, 7.822, 11.207], [6.583, 2.478, 12.309], [4.319, 0.262, 10.64], [9.83, 2.774, 5.985], [2.514, 5.866, 6.111], [5.71, 3.415, 8.459], [0.21, 2.334, 12.847], [1.796, 2.725, 12.386], [7.04, 8.724, 6.285], [6.023, 3.956, 12.897], [0.19, 9.454, 13.888], [8.46, 1.379, 8.466], [5.458, 3.568, 10.005], [9.434, 0.274, 11.768], [4.424, 7.41, 7.031], [7.491, 7.933, 11.602], [5.634, 8.903, 5.48], [5.761, 5.448, 12.164], [9.459, 1.86, 11.982], [9.16, 6.843, 7.824], [8.917, 5.226, 5.773], [3.322, 1.487, 10.148], [7.972, 7.362, 10.151], [3.354, 1.25, 6.962], [6.888, 8.104, 7.806], [8.789, 8.35, 12.436], [7.098, 3.296, 6.189], [4.581, 2.198, 6.45], [8.854, 0.055, 7.616], [1.771, 4.259, 12.067], [5.819, 1.052, 12.61], [1.863, 7.658, 7.908], [3.807, 7.55, 14.875], [2.326, 7.514, 12.696], [5.234, 10.178, 11.855], [8.114, 7.74, 5.538], [9.54, 2.299, 24.157], [7.213, 2.491, 18.784], [8.446, 5.78, 20.562], [6.731, 2.297, 24.207], [9.541, 5.802, 24.154], [5.715, 5.81, 20.459], [1.801, 4.048, 22.395], [4.296, 9.298, 24.158], [2.793, 11.09, 18.761], [3.191, 5.795, 20.556], [1.807, 9.225, 18.825], [10.835, 11.046, 23.784], [8.479, 4.154, 18.549], [4.566, 4.049, 20.07], [4.291, 2.304, 24.153], [5.697, 9.278, 20.402], [8.168, 2.299, 22.684], [3.243, 4.196, 18.506], [4.332, 7.547, 22.198], [0.714, 4.241, 18.455], [9.547, 9.3, 24.157], [2.73, 2.346, 13.658], [0.464, 5.793, 20.452], [4.288, 5.802, 24.158], [6.73, 5.797, 24.208], [4.326, 4.055, 22.198], [7.119, 5.85, 19.029], [5.585, 7.548, 23.784], [7.067, 9.225, 18.842], [2.92, 5.8, 22.682], [9.838, 4.034, 20.059], [9.799, 7.554, 20.096], [4.562, 7.562, 20.111], [7.051, 4.049, 22.394], [10.838, 7.548, 23.779], [0.657, 7.448, 18.519], [3.161, 2.445, 20.482], [8.449, 2.417, 20.526], [7.605, 9.341, 16.76], [9.577, 4.047, 22.2], [1.869, 5.852, 19.026], [2.006, 2.511, 18.655], [8.168, 5.799, 22.683], [4.444, 10.952, 19.989], [9.58, 11.047, 22.2], [1.482, 5.799, 24.205], [4.128, 10.881, 15.461], [9.673, 10.954, 20.01], [1.481, 2.298, 24.211], [6.737, 9.3, 24.209], [7.054, 11.048, 22.392], [5.58, 4.049, 23.782], [8.42, 7.489, 18.598], [0.435, 9.309, 20.372], [7.056, 7.55, 22.397], [5.588, 11.047, 23.782], [1.804, 11.049, 22.395], [4.331, 11.045, 22.201], [3.161, 9.239, 20.498], [9.581, 7.55, 22.197], [3.179, 7.524, 18.575], [2.923, 9.3, 22.684], [2.917, 2.299, 22.684], [1.958, 2.329, 16.638], [5.626, 2.186, 19.991], [1.807, 7.55, 22.39], [0.363, 2.144, 19.814], [10.831, 4.047, 23.784], [10.545, 10.304, 18.124], [8.173, 9.299, 22.685], [1.488, 9.297, 24.207], [7.088, 2.263, 16.765], [2.102, 0.814, 15.152], [9.843, 9.303, 16.35], [4.659, 3.289, 16.067], [7.167, 11.063, 15.603], [9.246, 0.674, 15.618], [8.406, 9.232, 20.505], [2.157, 9.344, 16.754], [4.233, 9.039, 16.537], [2.186, 5.186, 14.584], [6.48, 9.194, 11.387], [5.906, 7.463, 18.52], [5.425, 10.452, 18.219], [9.845, 5.329, 11.603], [8.05, 11.1, 18.795], [9.744, 3.299, 16.127], [5.958, 4.218, 18.5]]}, "run_times": ["melt and quench of 2 cells with the learned potential PET-MAD, 64 runs (160 atoms): 1,852 to 6,949 s each on 4 vCPUs (AMD EPYC, Intel Xeon).", "r²SCAN relaxation, 125 runs (160 atoms): 99 to 931 s each on 16 vCPUs (AMD EPYC, Intel Xeon).", "HSE06 single point, 3 runs (160 atoms): 389 to 431 s each on 16 vCPUs (AMD EPYC)."]}